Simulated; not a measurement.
{"formula": "BaLa2O4", "space_group": "Fd-3m", "property": "point defect", "of": {"defect": "O vacancy"}, "method": {"name": "HSE06 supercell at one k-point, with the atoms held where r²SCAN left them after a search in PBEsol, and corrected for its size", "program": "VASP 6.6.1, with our DFT code for the band gap and the permittivities, and pydefect 0.10.1 for the correction", "known_error": "Seven anion vacancies' levels were 0.5 eV from measured ones on average."}, "notes": ["Charges from +2 to 0 were calculated, in a supercell of 56 atoms whose images lie 10.5 Å apart. There, at one mean-value k-point, away from Γ, VASP relaxed five defect structures with PBEsol, and then, with r²SCAN, the best at each charge that the defect held. A relaxation stops, often at its first step in the second functional, once it is predicted to gain under 4 meV more in the first or 8 meV in the second, and that gain is counted. One that runs out of steps may have up to 50 meV left. The size correction (after Kumagai and Oba) uses a static permittivity of 18.3.", "The remaining notes are on the crystal's structure and ground state.", "The gap in r²SCAN is typically 20 to 30% too narrow, by our tests."], "caution": "Some of these results are doubtful; see the notes after them.", "values": {"host_band_gap_eV": 4.84, "stable_charges": [2, 1, 0], "further_charges_may_be_stable": true, "transition_levels": [{"charges": "+2/+1", "above_valence_band_eV": 2.7, "below_conduction_band_eV": 2.14}, {"charges": "+1/0", "above_valence_band_eV": 4.0, "below_conduction_band_eV": 0.83}]}, "structure": {"origin_choice": 2, "cell": {"a": 10.492}, "sites": [["Ba", "8a", 0.125, 0.125, 0.125], ["La", "16d", 0.5, 0.5, 0.5], ["O", "32e", 0.2679, 0.2679, 0.2679]], "relaxed_in": "r²SCAN", "starting_structure": "a calculated one from the Materials Project"}, "ground_state": {"method": "r²SCAN", "program": "our DFT code", "energy_above_hull_meV_per_atom": 22, "magnetic_order": "none"}, "notes_on_the_results": {"notes": ["VASP then ran HSE06 on three of the defect's structures and on the perfect cell, with the atoms held. Those are the states that were stable in r²SCAN or might become so, and the hybrid hasn't tested any other charge. The valence-band top is the perfect cell's highest level, moved by r²SCAN's step from its k-point to the true top, and the gap of 4.8 eV is HSE06's by our DFT code.", "As the Fermi level rises through the gap, the defect's charge goes from +2 to +1, then 0. (+2/+1) lies 2.70 eV above the valence-band top and 2.14 eV below the conduction-band bottom. (+1/0) lies 4.00 eV above the valence-band top and 0.83 eV below the conduction-band bottom. No negative state was found to be stable in the gap.", "Counting from the valence-band top, the study from r²SCAN's energies, in the same gap, has (+2/+1) at 2.66 eV; (+1/0) at 4.02 eV.", "At a charge of +2, its 3 nearest La (at first 2.45 Å away) move about 0.2 Å outwards, and its nearest Ba (at first 2.60 Å away) moves about 0.2 Å outwards. At a charge of +1, with one unpaired electron and 74% of the atoms' spin on one Ba and three La, its 3 nearest La (at first 2.45 Å away) move about 0.15 Å outwards, and its nearest Ba (at first 2.60 Å away) moves about 0.15 Å outwards. At a charge of 0, its 3 nearest La (at first 2.45 Å away) move about 0.1 Å outwards, and its nearest Ba (at first 2.60 Å away) moves about 0.2 Å outwards.", "Much of the conduction-band bottom lies on La, whose 4f levels r²SCAN misplaces, so the defect's levels are less sure than usual. No run was made at a negative charge, since the search stops where PBEsol shows no level of the defect's own for more electrons, so such a state isn't ruled out.", "HSE06 often makes so wide a gap too narrow, by a few tenths of an eV or, in the widest, by over 2 eV, so levels may lie further from one edge or both than is given, and one just inside the true gap may be missed.", "The remaining notes are on the crystal's structure and ground state.", "The crystal lies 22 meV per atom above another structure of this formula, one from the Materials Project in space group Pnma."]}, "run_times": {"this_property": ["Our DFT code, r²SCAN single point (14 atoms, 3×3×3 k-mesh): 4 s on 4 vCPUs (Intel Xeon 6975P-C).", "Our DFT code, HSE06 single point with band energies (14 atoms, 16 k-points, bands at 1 k-point): 26 s on 16 vCPUs (AMD EPYC).", "Our DFT code, r²SCAN single point with band energies (14 atoms, 4×4×4 k-mesh, bands at 4 k-points): 9 s on 4 vCPUs (AMD EPYC).", "Our DFT code, r²SCAN DFPT Γ-point phonons, permittivity and Born charges with their ground state (14 atoms, 3×3×3 k-mesh, further k-points of its own for the field's response): 16 s on 16 vCPUs (AMD EPYC).", "pydefect, finite-size charge corrections, 7 runs: 2 to 3 s each on 4 vCPUs (AMD EPYC), summing to 16 s.", "Its runs, timed or not, include those on the perfect crystal, and the semilocal search for the defect's structures."]}}